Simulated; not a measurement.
{"formula": "Na2(HPO3F)2·5H2O", "space_group": "C2/c", "property": "Bader charges", "method": {"name": "r²SCAN+rVV10, with Bader's analysis of the density", "program": "our DFT code", "known_error": "In our tests on over 100 crystals, our DFT code's and VASP's mean charges of an element differed by 0.01 e in the median, and by about 0.3 e at most, in perchlorates, where our DFT code's match a calculation with all the electrons."}, "notes": ["Sites are numbered by element in the order of the structure's list, and are given only where an element's atoms differ by 0.05 e or more.", "A Bader charge is not an oxidation state: in a salt it's usually smaller, and in an alloy it also counts how the atoms share the space.", "Our own script averages the atoms' charges, and gives any maximum of the density on a bond between two like atoms of a non-metal or metalloid to those atoms.", "The remaining notes are on the crystal's structure and ground state.", "The gap in r²SCAN+rVV10 is typically 20 to 30% too narrow, by our tests."], "values": {"mean_charges_e": {"Na": 0.9, "H": 0.63, "P": 3.88, "O": -1.4, "F": -0.84}, "charges_of_unlike_sites_e": {"H1": 0.61, "H2": 0.64, "H3": 0.61, "H4": 0.62, "H5": 0.63, "H6": 0.68, "O1": -1.25, "O2": -1.28, "O3": -1.56, "O4": -1.24, "O5": -1.48, "O6": -1.53}, "mean_basin_volumes_Å3": {"Na": 8.2, "H": 1.8, "P": 2.9, "O": 18.6, "F": 16.8}}, "structure": {"cell": {"a": 19.17, "b": 5.166, "c": 12.349, "beta": 110.48}, "sites": [["Na", "8f", 0.02, 0.0876, 0.3802], ["H", "8f", 0.0406, 0.4448, 0.7584], ["H", "8f", 0.0836, 0.3738, 0.0152], ["H", "8f", 0.1133, 0.1293, 0.0884], ["H", "8f", 0.1531, 0.3955, 0.4374], ["H", "8f", 0.1568, 0.2666, 0.554], ["H", "8f", 0.2326, 0.51, 0.812], ["P", "8f", 0.164, 0.1607, 0.7842], ["O", "4e", 0, 0.435, 0.25], ["O", "8f", 0.0676, 0.2056, 0.0354], ["O", "8f", 0.0849, 0.112, 0.7695], ["O", "8f", 0.1233, 0.3469, 0.4835], ["O", "8f", 0.1831, 0.4522, 0.8171], ["O", "8f", 0.19, 0.0774, 0.6875], ["F", "8f", 0.2151, 0.0135, 0.895]], "relaxed_in": "r²SCAN+rVV10", "starting_structure": "a calculated one from the Materials Project"}, "ground_state": {"method": "r²SCAN+rVV10", "program": "our DFT code", "energy_above_hull_meV_per_atom": 8, "magnetic_order": "none"}, "run_times": {"this_property": ["Our DFT code, r²SCAN+rVV10 single point with Bader charges (58 atoms, 81 k-points): 37 s on 16 vCPUs (AMD EPYC)."]}}